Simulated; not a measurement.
{"material": "amorphous Si₃N₄", "defect": "holes trapped by the film itself, singly and as a closed-shell pair", "method": "These results are calculated by density functional theory, in the hybrid HSE06 unless a key names another functional. The film is modelled by 6 periodic cells, with no surface, which were chosen from 32 for a low energy, a wide gap and few dangling bonds. First learned NEP potentials quenched them from the melt at about 20 K/ps and a chosen density, with springs against gas molecules, and the learned PET-MAD-S 1.6 annealed those. r²SCAN then aged each by keeping whichever of over 100 local disturbances lowered it, and r²SCAN+rVV10 relaxed it to zero stress. Plain r²SCAN then relaxed its atoms once more. Each site is one cell, with the deepest trap that was found in it at each charge. A pair can lie elsewhere than a single carrier, or switch several bonds, so U needn't be one trap's. Our plane-wave PAW DFT code relaxed each charge at fixed volume and spin, first in r²SCAN (500 eV) from distorted starts and from the neighbouring charges' structures, and then in HSE06 (450 eV) from the best of those, at Γ. Spin–orbit coupling and zero-point motion are left out. Charged cells have Kumagai and Oba's correction, and vertical levels that of Gake et al., both in our own code, with the film's dielectric constants from perturbation theory in r²SCAN, at Γ in one to three of its cells.", "known_error": "In our tests, mostly on vacancies, H and main-group guests in oxides and nitrides, a site's thermodynamic level in HSE06 moved by 0.05 eV in VASP at the same structures (root mean square), by 0.2 in a cell four times as large, and by 0.2 with 60% more starts, which moved a mean of six sites by 0.1. Most hardly moved, and a few by 1 eV or more. Those starts moved HSE06's vertical levels by 0.4 eV, and formation energies in both HSE06 and r²SCAN by 0.2, apart from two sites in Si₃N₄. Where we compared them, HSE06's gaps of such cells lay from about 1.5 eV under measured ones (SiO₂ and AlN) to about 1 over (Nb₂O₅), so whether a level near an edge is in a real film's gap isn't settled.", "check_against_measurements": "We found no measured level of an identified defect in an amorphous nitride. In HSE06, eleven vertical levels in amorphous oxides were 0.9 eV from measured absorption, photoemission and detrapping energies (root mean square), which misses our bar of 0.6, though an absorption also has the attraction that these leave out. The error in a change was 1.2 eV, against 2.1 for predicting none. HSE06's thermodynamic levels in two silicate glasses failed against redox potentials in melts: under 80% of pairs were in order, and changes were worse than predicting none. A melt compensates each charge and these cells don't, and the errors follow the defect's charge, by about 1 eV for each unit.", "definitions": "A level is the Fermi level at which two relaxed charges are equal in energy, whatever barrier lies between them. A vertical level keeps the atoms of its first charge, and has no attraction between electron and hole. Each method's edges are its own highest filled and lowest empty levels of the same cell with nothing added. They can be tail states, and they and the film's own traps can lie on the miscoordinated atoms that a fast quench leaves. U is the level at which a charge gains an electron less that at which it loses one. A carrier counts as spread if under about half of it lies in a sphere of 15 atoms' volume. So small a cell can't hold a shallow, hydrogen-like state. A state with no unpaired electron is spin-restricted. Each method has its own state of each charge, which is the lowest that it found, except that one with a spread carrier has to be 0.7 eV lower to count. Charges that weren't tried can be lower, as the film itself can trap further carriers. A bond is any contact within 0.45 Å of the covalent radii's sum that no third atom bridges at over 80°. An atom's spin or share is that in its Voronoi cell.", "charges_tried": ["+2", "+1", "0"], "site": "1 of 6", "the_host_cells_atoms_by_number_of_bonds_in_r2scan": {"N": {"2": 2, "3": 59, "4": 3}, "Si": {"4": 47, "5": 1}}, "structure_before_relaxing_made_from_the_r2scan_host": {"lattice_angstrom": [[10.575, -0.064, 0.261], [-0.064, 10.598, 0.263], [0.263, 0.264, 11.013]], "positions_angstrom": {"N1": [5.86, 10.84, 11.1], "N2": [1.04, 10.21, 10.11], "N3": [1.37, 6.85, 0.72], "N4": [6.43, 2.37, 1.78], "N5": [6.8, 9.66, 8.43], "N6": [8.39, 6.2, 10.45], "N7": [9.11, 1.7, 3.11], "N8": [3.41, 5.21, 10.64], "N9": [2.42, 2.71, 6.55], "N10": [6.67, 8.37, 11.04], "N11": [2.14, 8.82, 8.37], "N12": [4.31, 4.57, 7.54], "N13": [10.57, 7.93, 3.21], "N14": [2.46, 6.14, 8.75], "N15": [5.8, 4.85, 0.33], "N16": [7.61, 4.13, 3.67], "N17": [10.26, 10.36, 1.89], "N18": [6.0, 1.8, 7.98], "N19": [4.03, 0.7, 6.29], "N20": [7.78, 2.88, 6.27], "N21": [1.61, 2.52, 3.01], "N22": [7.38, 2.46, 10.07], "N23": [0.66, 5.0, 5.82], "N24": [8.38, 9.47, 3.97], "N25": [6.26, 0.21, 5.34], "N26": [8.85, 6.24, 7.53], "N27": [10.48, 2.3, 5.57], "N28": [8.78, 1.52, 8.12], "N29": [8.35, 6.68, 4.36], "N30": [3.2, 0.76, 8.81], "N31": [2.04, 1.33, 0.42], "N32": [7.31, 10.53, 1.84], "N33": [10.16, 8.44, 5.83], "N34": [1.06, 0.19, 6.83], "N35": [1.49, 5.61, 3.24], "N36": [4.04, 6.52, 1.69], "N37": [0.43, 5.0, 10.42], "N38": [5.37, 7.15, 4.33], "N39": [10.44, 2.09, 10.45], "N40": [3.53, 3.65, 1.97], "N41": [6.86, 6.54, 2.11], "N42": [10.54, 3.8, 8.13], "N43": [7.3, 8.27, 6.18], "N44": [0.49, 6.99, 7.58], "N45": [6.46, 5.39, 5.93], "N46": [9.54, 5.72, 2.01], "N47": [3.12, 4.54, 4.73], "N48": [3.68, 8.89, 10.78], "N49": [2.29, 3.32, 9.22], "N50": [8.63, 10.54, 10.34], "N51": [7.07, 4.43, 8.45], "N52": [9.64, 9.11, 8.41], "N53": [4.94, 8.86, 2.1], "N54": [4.69, 2.59, 10.42], "N55": [8.99, 0.14, 5.95], "N56": [4.15, 0.78, 2.23], "N57": [5.3, 2.98, 5.49], "N58": [2.66, 7.0, 5.89], "N59": [3.76, 9.32, 4.57], "N60": [6.28, 6.78, 8.38], "N61": [2.3, 9.06, 2.24], "N62": [4.75, 8.52, 6.75], "N63": [8.3, 3.71, 0.99], "N64": [0.56, 10.64, 4.13], "Si65": [5.8, 1.62, 9.67], "Si66": [0.72, 9.53, 2.73], "Si67": [7.63, 9.87, 5.49], "Si68": [2.42, 4.09, 3.21], "Si69": [3.72, 9.75, 2.94], "Si70": [4.95, 8.96, 0.35], "Si71": [2.12, 7.3, 7.59], "Si72": [2.7, 9.78, 9.67], "Si73": [0.77, 0.85, 11.01], "Si74": [4.17, 4.9, 0.93], "Si75": [7.39, 2.81, 8.03], "Si76": [10.58, 10.13, 5.98], "Si77": [6.89, 6.89, 5.23], "Si78": [8.92, 1.62, 9.87], "Si79": [9.34, 8.07, 4.35], "Si80": [0.84, 3.38, 6.35], "Si81": [9.26, 5.02, 0.46], "Si82": [5.87, 5.29, 7.54], "Si83": [10.4, 5.42, 7.49], "Si84": [5.35, 7.23, 2.63], "Si85": [7.79, 5.95, 8.82], "Si86": [7.97, 2.89, 2.5], "Si87": [0.63, 3.56, 9.45], "Si88": [6.81, 3.87, 5.22], "Si89": [6.26, 8.34, 7.6], "Si90": [1.91, 5.74, 4.95], "Si91": [9.7, 7.76, 7.34], "Si92": [5.56, 1.5, 6.33], "Si93": [8.32, 10.19, 8.65], "Si94": [6.71, 3.36, 0.37], "Si95": [8.81, 0.06, 2.5], "Si96": [3.34, 4.7, 8.97], "Si97": [7.46, 9.94, 11.36], "Si98": [8.1, 5.7, 3.0], "Si99": [3.16, 2.06, 9.98], "Si100": [0.45, 6.52, 2.19], "Si101": [6.74, 6.39, 0.4], "Si102": [1.89, 6.0, 10.43], "Si103": [9.05, 1.78, 6.37], "Si104": [2.88, 2.01, 1.82], "Si105": [3.81, 3.69, 6.05], "Si106": [0.2, 1.76, 3.68], "Si107": [4.66, 10.0, 5.84], "Si108": [2.61, 1.06, 7.12], "Si109": [0.65, 9.73, 8.48], "Si110": [2.79, 7.73, 1.17], "Si111": [4.08, 7.78, 5.33], "Si112": [5.81, 0.81, 1.54]}}, "gap_in_hse06_ev": 4.44, "gap_in_r2scan_ev": 3.48, "levels": [{"charges": "+2/+1", "above_valence_edge_in_hse06_ev": 0.9, "below_conduction_edge_in_hse06_ev": 3.54, "above_valence_edge_in_r2scan_ev": -0.02}, {"charges": "+1/0", "above_valence_edge_in_hse06_ev": 0.33, "below_conduction_edge_in_hse06_ev": 4.1, "above_valence_edge_in_r2scan_ev": -0.12}, {"charges": "+2/0", "above_valence_edge_in_hse06_ev": 0.62, "below_conduction_edge_in_hse06_ev": 3.82, "above_valence_edge_in_r2scan_ev": -0.07}], "vertical_levels": [{"from_charge": "+1", "to_charge": "0", "above_valence_edge_in_hse06_ev": 1.27, "below_conduction_edge_in_hse06_ev": 3.17}], "u_by_charge_in_hse06_ev": {"+1": -0.57}, "states_in_hse06": [{"charge": "+2", "unpaired_electrons": 0, "carriers": "bound", "lowest_of_the_charges_tried_at_fermi_levels": "below 0.62 eV", "correction_included_in_hse06_ev": 0.78, "new_bonds_between_anions": ["N14–N44 at 1.47 Å"], "trapped_pairs": [{"what": "two holes, in a new bond", "mainly_on": [{"atom": "N14", "bonds": "N at 1.47, Si at 1.79, Si at 1.80, Si at 1.86 Å"}, {"atom": "N44", "bonds": "N at 1.47, Si at 1.69, Si at 1.69 Å"}]}], "other_minima": [{"uncorrected_energy_over_this_in_hse06_ev": 0.88, "unpaired_electrons": 0}], "unpaired_electrons_tried_in_either_method": [0], "starts": {"HSE06": 2, "r²SCAN": 8}, "largest_force_ev_per_angstrom": 0.011, "relaxed_positions_of_atoms_that_moved_over_0.15_angstrom": {"N8": [3.45, 5.4, 10.47], "N14": [2.12, 6.16, 8.74], "N26": [9.02, 6.32, 7.61], "N40": [3.43, 3.69, 1.83], "N43": [7.49, 8.24, 6.31], "N44": [0.89, 6.55, 8.04], "Si71": [2.22, 7.43, 7.47], "Si91": [9.15, 7.95, 7.12]}}, {"charge": "+1", "unpaired_electrons": 1, "carriers": "bound", "correction_included_in_hse06_ev": 0.22, "atoms_with_most_spin": [{"atom": "N14", "spin": 0.43, "bonds": "Si at 1.75, Si at 1.76, Si at 1.77 Å"}, {"atom": "N8", "spin": 0.41, "bonds": "Si at 1.71, Si at 1.75, Si at 1.76 Å"}], "other_minima": [{"uncorrected_energy_over_this_in_hse06_ev": 0.24, "unpaired_electrons": 1}], "unpaired_electrons_tried_in_either_method": [1], "starts": {"HSE06": 6, "r²SCAN": 7}, "largest_force_ev_per_angstrom": 0.017}, {"charge": "0", "unpaired_electrons": 0, "lowest_of_the_charges_tried_at_fermi_levels": "above 0.62 eV", "unpaired_electrons_tried_in_either_method": [0], "starts": {"HSE06": 1, "r²SCAN": 2}, "largest_force_ev_per_angstrom": 0.019}]}